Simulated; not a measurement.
{"formula": "Bi2WO4(TeO3)2", "space_group": "C2/c", "property": "Seebeck coefficient against doping and temperature", "of": {"carriers": "electrons"}, "method": {"name": "Boltzmann equation at a constant relaxation time, on r²SCAN's bands with spin–orbit coupling and without rVV10", "program": "The DFT code and BoltzTraP2 26.3.1", "known_error": "In our only tests with gaps over 1 eV in r²SCAN, on three oxides and TiCoSb, whose gaps reach 2.2 eV, it fell short of all 14 measured coefficients, typically by a third. Our checks add no k-points between the lines that a note describes, so a value can occasionally be off by several times what they show, above all where many bands cross near an edge, as in a supercell."}, "notes": ["Each mass is that of one parabolic band with as many electrons and the same conductivity or Seebeck coefficient.", "The values without an axis are for grains of all orientations side by side. In so low a symmetry the axes are the conductivity's principal ones, which are found anew at each doping and temperature.", "While one sign of carrier conducts, the coefficient depends on how the relaxation time changes with energy, and not on its length. The second set of values has scattering in proportion to the density of states, which in doped crystals missed measurements by more, nearly always falling short, and sometimes had the wrong sign.", "The highest power factor is sought among the dopings of 10¹⁷ to 10²¹ per cm³ that give the coefficient the carriers' own sign, and leave the Fermi level within 0.5 eV of the gap.", "Doping only moves the Fermi level in the static crystal's bands, which is crude at 10²¹ per cm³. Phonon drag and polarons are left out, and whether the crystal can be so doped or so heated isn't calculated.", "The remaining notes are on the crystal's structure and ground state.", "Without spin–orbit coupling, a wide gap in r²SCAN+rVV10 of an oxide of Bi is typically within about 10% of the measured edge of absorption.", "With spin–orbit coupling a gap in r²SCAN+rVV10 is usually too narrow, so it needn't be nearer the real one than the gap without."], "caution": "The crystal's structure or ground state is in some doubt; see the notes after the results.", "structure": {"cell": {"a": 12.478, "b": 5.584, "c": 12.224, "beta": 91.19}, "sites": [["Bi", "8f", 0.0921, 0.2443, 0.0463], ["W", "4e", 0, 0.8142, 0.25], ["Te", "8f", 0.1928, 0.2682, 0.3581], ["O", "8f", 0.0021, 0.0961, 0.8998], ["O", "8f", 0.0761, 0.3942, 0.4383], ["O", "8f", 0.1101, 0.3849, 0.7409], ["O", "8f", 0.1156, 0.1096, 0.2453], ["O", "8f", 0.2186, -0.0024, 0.4499]], "relaxed_in": "r²SCAN+rVV10", "starting_structure": "a calculated one from the Materials Project"}, "values": {"net_doping_per_cm3": [1e+18, 1e+19, 1e+20, 1e+21], "seebeck_coefficient_microvolt_per_K": {"300 K": [-593, -395, -204, -35], "600 K": [-662, -463, -266, -75], "900 K": [-700, -502, -304, -112]}, "seebeck_coefficient_with_scattering_by_density_of_states_microvolt_per_K": {"300 K": [-539, -342, -159, -6], "600 K": [-621, -423, -227, -37], "900 K": [-663, -465, -267, -71]}, "seebeck_coefficient_by_axis_microvolt_per_K": {"best conducting": {"300 K": [-594, -397, -205, -26], "600 K": [-654, -456, -257, -54], "900 K": [-685, -487, -288, -86]}, "second": {"300 K": [-597, -399, -208, -45], "600 K": [-671, -473, -276, -93], "900 K": [-714, -516, -318, -129]}, "third": {"300 K": [-572, -374, -185, -48], "600 K": [-662, -464, -269, -104], "900 K": [-720, -522, -326, -148]}}, "conductivity_over_relaxation_time_1e18_per_ohm_m_s": {"300 K": [0.021, 0.2, 2.0, 13], "600 K": [0.015, 0.15, 1.4, 9.8], "900 K": [0.011, 0.11, 1.0, 7.5]}, "conductivity_over_relaxation_time_by_axis_1e18_per_ohm_m_s": {"best conducting": {"300 K": [0.033, 0.32, 3.1, 20], "600 K": [0.023, 0.23, 2.2, 14], "900 K": [0.016, 0.16, 1.5, 10]}, "second": {"300 K": [0.023, 0.22, 2.2, 15], "600 K": [0.017, 0.17, 1.7, 12], "900 K": [0.013, 0.13, 1.3, 9.9]}, "third": {"300 K": [0.0066, 0.065, 0.58, 3.3], "600 K": [0.0043, 0.043, 0.41, 2.9], "900 K": [0.0032, 0.032, 0.31, 2.5]}}, "fermi_level_above_the_conduction_band_bottom_eV": {"300 K": [-0.11, -0.05, 0.01, 0.14], "600 K": [-0.29, -0.17, -0.05, 0.12], "900 K": [-0.49, -0.31, -0.13, 0.08]}, "conductivity_mass_in_electron_masses": {"300 K": [1.4, 1.4, 1.4, 2.2], "600 K": [1.9, 1.9, 2.0, 2.9], "900 K": [2.6, 2.7, 2.7, 3.7]}, "seebeck_mass_in_electron_masses": {"300 K": [2.2, 2.2, 2.1, 1.2], "600 K": [1.8, 1.8, 1.8, 1.3], "900 K": [1.7, 1.7, 1.6, 1.4]}, "highest_power_factor_over_relaxation_time_1e10_W_per_m_K2_s": {"300 K": 8.5, "600 K": 12, "900 K": 13}, "doping_at_that_power_factor_per_cm3": {"300 K": 2e+20, "600 K": 3e+20, "900 K": 4e+20}, "seebeck_coefficient_at_that_power_factor_microvolt_per_K": {"300 K": -165, "600 K": -188, "900 K": -193}, "gap_of_these_bands_eV": 2.83}, "ground_state": {"method": "r²SCAN+rVV10", "program": "dft", "energy_above_hull_meV_per_atom": 0, "magnetic_order": "none"}, "notes_on_the_results": {"notes": ["The bands have a gap of 2.83 eV, against a gap of 3.14 eV without spin–orbit coupling.", "The sums count the calculated bands' states within 1.2 eV of the band edges, with BoltzTraP2's limit on the Fermi function's argument (fd._FD_XMAX) set to 60. For the second set, our script finds the mean squared velocity at each energy in bins of 0.005 meV, on up to eight randomly shifted k-meshes.", "BoltzTraP2 interpolated the bands from 697 k-points that symmetry leaves distinct, and misses further points near the edges by about 1 meV. The crystal's lattice planes lie up to 12.2 Å apart, so each k-point near a band edge was put on a line of 16 across the zone, at right angles to those planes. As a check, the sums were repeated with lines of half as many, and with a Fourier series that is smoother from one line to the next, each time with other random shifts. That changes the given tables of Seebeck coefficients and conductivities by 2% or less, with a coefficient's size taken as at least 86 μV/K and at most 500.", "The remaining notes are on the crystal's structure and ground state.", "The ground state's band edges weren't searched for again with spin–orbit coupling, so its gap with that may be too wide."]}, "run_times": {"this_property": ["r²SCAN single point (30 atoms, 24 k-points): 17 s on 4 vCPUs (AMD EPYC).", "r²SCAN single point (30 atoms, 108 k-points): 17 s on 16 vCPUs (AMD EPYC).", "r²SCAN single point with band energies, 2 runs (30 atoms, 24 k-points): 10 s (bands at 44 k-points) and 10 s (bands at 12 k-points) on 16 vCPUs (AMD EPYC).", "r²SCAN+SOC single point with band energies, 2 runs (30 atoms, 24 k-points): 48 s (bands at 35 k-points) and 81 s (bands at 124 k-points) on 16 vCPUs (AMD EPYC).", "r²SCAN+SOC single point with band energies, 4 runs (30 atoms, 24 k-points, bands at 145 k-points): 2.9 to 7.3 min each on 16 vCPUs (Intel Xeon), summing to 16 min.", "BoltzTraP2, band interpolation and Boltzmann transport, 3 runs (30 atoms, 19 bands): from 18 s (357 irreducible k-points) to 25 s (697 irreducible k-points) on 4 vCPUs (AMD EPYC), summing to 67 s.", "Together these used 5.2 vCPU-hours."]}}